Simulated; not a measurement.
{"formula": "Ru4AlSi3", "space_group": "I4/mmm", "property": "plasma frequency and Fermi velocity", "method": {"name": "r²SCAN", "program": "The DFT code and BoltzTraP2 26.3.1", "known_error": "In our tests on 28 metals, its plasma frequencies missed the measured ones by 13% in the median and were mostly too high, most of all in the magnets Fe and FeSn, at 1.7 and 2.6 times the measured."}, "notes": ["BoltzTraP2 interpolated the bands from 1237 irreducible k-points. The sums over the Fermi surface are at 300 K, without spin–orbit coupling. The plasma frequency is Drude's, unscreened. All electrons are taken to have one mean free path λ, which isn't calculated. Correlations that make electrons heavier are left out."], "caution": "The crystal's structure or ground state is in some doubt; see the notes after the results.", "values": {"plasma_frequency_eV": 5.99, "rms_fermi_velocity_1e5_m_per_s": 10.2, "resistivity_times_mean_free_path_1e-16_ohm_m2": 14.4, "lowest_plasma_frequency_eV": 5.85, "highest_plasma_frequency_eV": 6.06, "resistivity_times_mean_free_path_along_best_axis_1e-16_ohm_m2": 14.0, "resistivity_times_mean_free_path_along_worst_axis_1e-16_ohm_m2": 15.2}, "structure": {"cell": {"a": 4.127, "c": 11.706}, "sites": [["Ru", "8g", 0, 0.5, 0.128], ["Al", "2a", 0, 0, 0], ["Si", "2b", 0, 0, 0.5], ["Si", "4e", 0, 0, 0.2474]], "relaxed_in": "r²SCAN", "starting_structure": "a calculated one from the Alexandria database"}, "ground_state": {"method": "r²SCAN", "program": "dft", "energy_above_hull_meV_per_atom": 5, "magnetic_order": "none"}, "notes_on_the_results": {"notes": ["The plasma frequency is 6.06 eV in the ab plane and 5.85 along c, with a root mean square of 5.99. On their own k-mesh, these sums have 0.17 states per eV and atom at the Fermi level.", "The resistivity times λ is 14.0 × 10⁻¹⁶ Ω m² in the ab plane and 15.2 along c, with a harmonic mean of 14.4.", "The remaining notes are on the crystal's structure and ground state.", "The crystal lies 5 meV per atom above another structure of this formula, one from our own calculations in space group R-3m."]}, "run_times": {"this_property": ["r²SCAN single point with band energies, 2 runs (8 atoms, 512 k-points): 12 s (bands at 87 k-points) and 15 s (bands at 187 k-points) on 4 vCPUs (AMD EPYC).", "r²SCAN single point with band energies, 5 runs (8 atoms, 512 k-points): from 8 s (bands at 320 k-points) to 16 s (bands at 1,237 k-points) on 16 vCPUs (AMD EPYC), summing to 56 s.", "BoltzTraP2, band interpolation and Boltzmann transport, 4 runs (8 atoms, 5 bands): from 8 s (187 irreducible k-points) to 18 s (1,237 irreducible k-points) on 4 vCPUs (AMD EPYC), summing to 48 s.", "Together these used 20 vCPU-minutes."]}}